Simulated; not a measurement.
{"formula": "Sn3Sb2Te", "space_group": "Fddd", "property": "Mössbauer parameters", "of": {"nucleus": "119Sn"}, "method": {"name": "r²SCAN+rVV10", "program": "dft", "known_error": "In our tests its isomer shifts missed 27 measured ones by 0.12 mm/s on average, and its splittings were typically a quarter off, and too large for tin(II)."}, "notes": ["The parameters are for atoms at rest. Velocities are for the γ ray of 23.87 keV. The splitting has the sign of eQVzz, for the excited level's tabulated quadrupole moment Q of −132 mb (Stone, IAEA, INDC(NDS)-0833, 2021). A site's number counts its element's sites in the structure's order.", "The isomer shift is against CaSnO₃ or SnO₂, from the density at the nucleus by a straight line that is fitted to the measured shifts of 27 sites. How well it ranks similar crystals hasn't been tested.", "Spin–orbit coupling is left out, which can move the gradients at and beside Sn, Sb and Te. In our tests it moved some heavy elements' by next to nothing, and Bi's in Bi₂Se₃ by over half."], "values": {"sites": {"Sn1": {"isomer_shift_mm_per_s": 2.75, "quadrupole_splitting_mm_per_s": 0.34, "Vzz_1e21_V_per_m2": -3.93, "asymmetry": 0.53, "Vzz_axis": "towards a neighbouring Sb"}, "Sn2": {"isomer_shift_mm_per_s": 2.74, "quadrupole_splitting_mm_per_s": 0.4, "Vzz_1e21_V_per_m2": -4.73, "asymmetry": 0.41, "Vzz_axis": "towards a neighbouring Sb"}}, "mean_isomer_shift_mm_per_s": 2.74}, "structure": {"origin_choice": 2, "cell": {"a": 8.702, "b": 12.34, "c": 26.093}, "sites": [["Sn", "16e", 0.3655, 0.125, 0.125], ["Sn", "32h", 0.1201, 0.3706, 0.2066], ["Sb", "16g", 0.125, 0.125, 0.04], ["Sb", "16g", 0.125, 0.125, 0.3766], ["Te", "16g", 0.125, 0.125, 0.5415]], "relaxed_in": "r²SCAN+rVV10", "starting_structure": "a calculated one from the Alexandria database"}, "ground_state": {"method": "r²SCAN+rVV10", "program": "dft", "energy_above_hull_meV_per_atom": 24, "magnetic_order": "none"}, "notes_on_the_results": {"notes": ["At Sn1, a coarser mesh of k-points changes the quadrupole splitting by 0.06 mm/s.", "By Löwdin's projections, Sn1's valence shell holds 1.68 s and 2.25 p electrons, of which the p orbital along the axis of Vzz holds 0.78 electrons, and the two across it 0.73 each on average; Sn2's valence shell holds 1.67 s and 2.25 p electrons, of which the p orbital along the axis of Vzz holds 0.78 electrons, and the two across it 0.74 each on average. These counts move charge from anions to cations, so they compare only between sites with like neighbours, and to about 0.03 electron. In our tests an imbalance of under 0.2 electron followed the gradient poorly. In a few test crystals an s electron was worth about +3.6 mm/s of shift, and a p electron −0.4."]}, "run_times": {"this_property": ["r²SCAN+rVV10 single point with electric field gradients, 2 runs (24 atoms): 45 s (135 k-points) and 57 s (288 k-points) on 16 vCPUs (Intel Xeon).", "r²SCAN+rVV10 single point (24 atoms, 135 k-points): 52 s on 16 vCPUs (Intel Xeon).", "Together these used 41 vCPU-minutes."]}}